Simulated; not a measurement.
{"material": "amorphous SiO₂/largely crystalline HfO₂ with an oxide layer of 75% Pa and 25% V", "family": "dipole layers between amorphous silica and largely crystalline hafnia", "design": {"dopant": "V", "codopant": "Pa", "share": 75}, "added_cations_1e14_per_cm2": {"Pa": 5.44, "V": 1.81}, "method": "Learned potentials made this structure. NEP89 quenched the two films, and PET-MAD relaxed them, and then, with every mass set to 25 u, melted the middle of the stack at 5000 K, held it at 3200 K for 4.5 ps, cooled it to 1400 K in 9 ps and then to 100 K, and relaxed it. r²SCAN at 500 eV (PAW, Γ point, dipole correction) then relaxed it for up to 12 steps, towards 0.12 eV/Å. Atoms tagged 0 stayed where the potentials put them, and those tagged 2 moved as one body. The undoped stacks' and crystalline oxides' values were calculated beforehand in the DFT code, with the same PAW files. A threshold shift is the vacuum step of a blank, which is the same stack with a layer of HfO₂, less this stack's.", "check_against_measurements": "This method missed its check: for six elements, differences between mean shifts were 0.32 V off, where 0.25 was allowed and predicting no change gives 0.44. That supports a large change's direction, and not its size. The other quantities are unchecked. No measured shift was compared for Pa. No measured shift was compared for V.", "limits": "There is no silicon channel, gate metal or fixed charge, and the layer was put at the interface by hand. The potentials have no explicit long-range electrostatics. PET-MAD's energies favour large dipoles more than r²SCAN's do, so it probably exaggerates differences between layers. The slab's free faces can set its gap. The melt's height is fixed by an assumed volume for each oxide, which the added thickness mostly repeats.", "note": "This is one small glass. Its step scatters from glass to glass by 0.6 to 1.2 V, depending on the layer, so only the mean of many is a prediction. A state's shares are as the DFT code divides it among the atoms, and another division would give other shares.", "zero_of_the_shifts": "The blank only adds HfO₂ to HfO₂, which should shift nothing, yet its vacuum step lies 0.26 ± 0.05 V from that of the stack with no layer, for an unknown cause. So the zero of these shifts is unsure by about that much, and those from the blank were mostly more negative than the measured ones.", "threshold_shift_of_all_cells_V": {"mean": -0.267, "standard_error": 0.06, "cells": 127, "mean_from_the_stack_with_no_layer": -0.001}, "r2SCAN": {"vacuum_step_hafnia_less_silica_eV": -1.433, "slab_gap_eV": 2.721, "highest_filled_state_shares": {"Si": 0.0, "O": 0.95, "Hf": 0.04, "Pa": 0.01, "V": 0.0}, "lowest_empty_state_shares": {"Si": 0.01, "O": 0.3, "Hf": 0.01, "Pa": 0.01, "V": 0.67}, "threshold_shift_V": -0.542, "largest_force_left_eV_per_angstrom": 0.112, "dopants": {"Pa": {"effective_coordination_number": 5.43, "oxygen_bond_angstrom": 2.173, "share_of_its_oxygens_on_Si": 0.07, "share_of_its_oxygens_on_Hf": 0.82}, "V": {"effective_coordination_number": 3.75, "oxygen_bond_angstrom": 1.7, "share_of_its_oxygens_on_Si": 0.5, "share_of_its_oxygens_on_Hf": 0.38}}, "Si_O_Si_bridges": 41, "oxygens_on_one_Si": 14, "O_O_bonds": 0}, "structure_from_the_learned_potentials": {"cell_angstrom": [10.5, 10.5, 30.0], "elements": "Si Si O O O Si O Si Si O O Si O O Si O O O O O O Si O O Si Si Si Si O O O Si O O O O Si O Si O O O O O Si O O O Si O O Si O Si O O Si O O O Si O Si O O O O O Si O Si O O O O Hf O Hf O Hf O O Hf O Hf Hf O O Hf O O O Hf O Hf O Hf O O O Hf O Hf O Hf Hf O Hf O O O O O O O O O O O O Hf O O O O Hf Hf O O Hf O O O Hf Hf Hf O Hf O O Hf O O O O O O O O O O O O O O Pa Pa Pa O O Pa Pa V O Pa O O O O O V O", "tags": "0110110001000111101101101011110110011101111111001001001110100000110001002121111122221222211212122111112211122121112121212212121212222122211122111111111111111111111111111111", "positions_angstrom": [[5.265, 9.789, 6.19], [7.502, 5.798, 9.177], [9.104, 4.983, 14.375], [4.364, 3.748, 6.595], [8.566, 5.286, 10.283], [3.577, 7.756, 12.68], [2.082, 4.79, 7.245], [4.171, 7.804, 8.203], [0.012, 1.104, 6.917], [0.238, 6.35, 12.485], [4.382, 6.175, 7.923], [0.307, 8.926, 5.925], [2.952, 1.602, 7.4], [5.423, 5.53, 17.199], [7.686, 7.916, 10.793], [7.751, 3.648, 12.431], [6.693, 10.176, 13.7], [5.263, 8.869, 7.567], [1.073, 4.26, 13.85], [2.536, 5.785, 16.066], [6.665, 4.502, 8.715], [3.535, 9.702, 10.641], [1.794, 2.92, 9.147], [0.81, 10.486, 6.028], [1.913, 7.036, 15.287], [8.231, 9.89, 6.162], [0.113, 4.838, 15.037], [5.833, 9.637, 12.425], [2.638, 7.18, 13.848], [0.169, 3.789, 16.251], [0.596, 0.721, 8.415], [7.846, 2.387, 11.312], [6.115, 2.966, 17.108], [3.448, 6.298, 5.554], [4.139, 8.991, 5.264], [6.867, 9.217, 11.245], [0.916, 4.926, 12.322], [6.352, 2.55, 10.764], [2.056, 1.378, 8.733], [7.742, 7.506, 15.022], [8.981, 8.241, 9.812], [8.034, 7.137, 12.144], [6.654, 6.96, 9.924], [8.302, 1.092, 12.069], [9.633, 4.1, 10.11], [2.326, 4.826, 11.574], [1.498, 8.148, 5.134], [10.365, 4.466, 8.722], [6.477, 4.453, 16.626], [6.758, 9.815, 5.503], [2.825, 8.132, 7.345], [5.73, 3.483, 9.607], [8.307, 6.558, 8.014], [2.994, 7.885, 5.737], [3.979, 8.447, 9.672], [2.764, 0.384, 9.823], [3.919, 4.953, 11.648], [8.932, 0.849, 6.554], [0.043, 1.223, 14.092], [9.318, 9.075, 5.236], [3.603, 5.219, 6.815], [0.397, 2.699, 6.806], [4.455, 2.186, 7.201], [5.073, 0.924, 6.364], [4.558, 4.365, 10.285], [0.001, 3.934, 11.444], [5.297, 2.321, 8.6], [10.45, 8.149, 7.344], [1.056, 3.74, 7.915], [4.731, 10.435, 11.496], [9.045, 8.014, 8.173], [8.076, 9.159, 7.595], [2.118, 5.709, 24.806], [7.688, 3.679, 19.513], [9.114, 5.709, 24.803], [9.323, 3.826, 17.984], [9.097, 4.731, 21.33], [3.687, 7.288, 20.291], [5.269, 1.914, 14.598], [7.349, 1.992, 20.666], [9.107, 2.9, 24.862], [2.113, 0.459, 24.812], [0.365, 1.751, 24.44], [0.369, 0.497, 22.857], [9.274, 7.251, 13.605], [9.121, 9.588, 23.343], [9.119, 0.46, 24.814], [0.364, 3.224, 23.054], [3.866, 6.999, 24.438], [7.98, 4.866, 16.978], [2.315, 9.614, 21.197], [5.616, 8.149, 24.865], [7.241, 5.384, 20.689], [5.612, 0.459, 24.799], [3.95, 0.242, 20.522], [7.374, 0.492, 22.856], [2.117, 4.337, 23.335], [8.463, 10.197, 15.85], [1.931, 4.179, 21.249], [9.11, 9.255, 21.253], [4.524, 1.813, 17.038], [5.681, 9.745, 21.272], [9.111, 4.334, 23.337], [7.352, 5.745, 22.856], [0.436, 9.096, 20.504], [3.832, 3.426, 20.459], [4.342, 8.972, 19.38], [5.609, 4.339, 23.339], [2.118, 2.901, 24.863], [5.803, 6.948, 20.489], [2.116, 8.151, 24.864], [9.116, 2.018, 21.441], [2.604, 1.804, 20.802], [1.591, 7.268, 20.656], [7.37, 8.47, 23.054], [5.239, 1.842, 20.502], [5.611, 5.707, 24.817], [7.67, 0.411, 19.534], [3.854, 0.49, 22.851], [10.324, 8.716, 18.669], [5.617, 9.58, 23.335], [5.609, 2.899, 24.863], [10.41, 5.565, 18.433], [3.867, 8.466, 23.046], [3.657, 5.374, 19.761], [3.861, 1.75, 24.432], [8.736, 0.293, 13.844], [3.863, 3.213, 23.038], [5.626, 4.246, 21.254], [7.365, 6.998, 24.44], [0.369, 8.47, 23.043], [0.37, 5.746, 22.851], [7.359, 3.219, 23.044], [0.538, 2.074, 20.973], [0.369, 7.003, 24.434], [2.118, 9.587, 23.337], [3.87, 5.742, 22.854], [3.567, 5.271, 17.668], [6.38, 4.476, 14.951], [1.799, 8.467, 15.982], [7.362, 1.753, 24.434], [9.121, 8.149, 24.866], [3.404, 3.222, 15.818], [9.005, 1.915, 17.567], [3.206, 0.54, 15.902], [3.675, 3.307, 18.403], [5.576, 0.01, 16.871], [8.42, 6.899, 20.071], [0.333, 6.475, 15.166], [8.184, 2.374, 14.721], [9.646, 9.127, 13.453], [4.628, 8.12, 16.204], [2.738, 8.842, 11.79], [3.033, 7.189, 18.334], [0.284, 0.476, 19.787], [7.192, 8.695, 20.095], [3.304, 9.26, 17.306], [9.392, 10.47, 17.908], [3.574, 0.657, 18.504], [4.934, 8.5, 13.217], [1.438, 1.699, 15.396], [6.608, 8.936, 15.9], [4.079, 2.918, 14.164], [4.195, 6.527, 11.818], [0.329, 5.545, 20.375], [0.138, 3.326, 19.511], [2.788, 1.987, 13.596], [8.82, 2.702, 10.051], [0.797, 0.477, 16.949], [7.49, 8.71, 17.999], [7.776, 3.816, 14.124], [4.491, 4.127, 12.924]]}, "structure_after_r2SCAN": {"cell_angstrom": [10.5, 10.5, 30.0], "elements": "Si Si O O O Si O Si Si O O Si O O Si O O O O O O Si O O Si Si Si Si O O O Si O O O O Si O Si O O O O O Si O O O Si O O Si O Si O O Si O O O Si O Si O O O O O Si O Si O O O O Hf O Hf O Hf O O Hf O Hf Hf O O Hf O O O Hf O Hf O Hf O O O Hf O Hf O Hf Hf O Hf O O O O O O O O O O O O Hf O O O O Hf Hf O O Hf O O O Hf Hf Hf O Hf O O Hf O O O O O O O O O O O O O O Pa Pa Pa O O Pa Pa V O Pa O O O O O V O", "tags": "0110110001000111101101101011110110011101111111001001001110100000110001002121111122221222211212122111112211122121112121212212121212222122211122111111111111111111111111111111", "positions_angstrom": [[5.265, 9.789, 6.19], [7.513, 5.796, 9.187], [9.27, 5.144, 14.391], [4.364, 3.748, 6.595], [8.586, 5.298, 10.29], [3.695, 7.829, 12.702], [2.082, 4.79, 7.245], [4.171, 7.804, 8.203], [0.012, 1.104, 6.917], [0.467, 6.433, 12.528], [4.382, 6.175, 7.923], [0.307, 8.926, 5.925], [2.952, 1.602, 7.4], [5.714, 5.658, 17.326], [7.781, 7.913, 10.815], [7.814, 3.742, 12.442], [6.87, 10.185, 13.721], [5.263, 8.869, 7.567], [1.179, 4.322, 13.918], [2.758, 5.925, 16.201], [6.665, 4.502, 8.715], [3.616, 9.746, 10.647], [1.791, 2.92, 9.146], [0.81, 10.486, 6.028], [2.141, 7.163, 15.395], [8.231, 9.89, 6.162], [0.261, 5.001, 15.089], [5.978, 9.68, 12.427], [2.831, 7.279, 13.94], [0.366, 3.976, 16.318], [0.596, 0.721, 8.415], [7.891, 2.461, 11.345], [6.383, 3.086, 17.172], [3.448, 6.298, 5.554], [4.139, 8.991, 5.264], [7.012, 9.245, 11.262], [1.046, 4.962, 12.364], [6.408, 2.573, 10.765], [2.056, 1.378, 8.733], [8.079, 7.687, 15.076], [9.044, 8.233, 9.803], [8.201, 7.175, 12.176], [6.712, 6.964, 9.984], [8.346, 1.181, 12.126], [9.686, 4.144, 10.14], [2.46, 4.739, 11.672], [1.498, 8.148, 5.134], [10.365, 4.466, 8.722], [6.746, 4.579, 16.707], [6.758, 9.815, 5.503], [2.825, 8.132, 7.345], [5.75, 3.481, 9.607], [8.307, 6.558, 8.014], [2.994, 7.885, 5.737], [3.99, 8.47, 9.67], [2.807, 0.415, 9.836], [4.034, 5.006, 11.671], [8.932, 0.849, 6.554], [0.262, 1.381, 14.05], [9.318, 9.075, 5.236], [3.603, 5.219, 6.815], [0.397, 2.699, 6.806], [4.455, 2.186, 7.201], [5.073, 0.924, 6.364], [4.609, 4.385, 10.299], [0.068, 4.047, 11.474], [5.297, 2.321, 8.6], [10.45, 8.149, 7.344], [1.056, 3.74, 7.915], [4.86, 10.453, 11.474], [9.045, 8.014, 8.173], [8.076, 9.159, 7.595], [2.442, 5.932, 24.885], [7.991, 3.883, 19.629], [9.437, 5.932, 24.882], [9.595, 4.049, 18.099], [9.426, 5.011, 21.399], [3.992, 7.543, 20.374], [5.587, 2.045, 14.516], [7.678, 2.166, 20.767], [9.43, 3.122, 24.941], [2.436, 0.681, 24.891], [0.688, 1.973, 24.519], [0.692, 0.72, 22.936], [9.489, 7.385, 13.584], [9.444, 9.811, 23.422], [9.442, 0.683, 24.893], [0.687, 3.446, 23.133], [4.189, 7.222, 24.518], [8.245, 5.017, 17.038], [2.642, 9.808, 21.253], [5.939, 8.372, 24.945], [7.55, 5.606, 20.783], [5.935, 0.681, 24.878], [4.267, 0.464, 20.607], [7.697, 0.714, 22.935], [2.44, 4.559, 23.414], [8.651, 10.436, 15.84], [2.245, 4.363, 21.352], [9.406, 9.433, 21.326], [4.72, 2.019, 17.142], [6.008, 9.979, 21.358], [9.434, 4.557, 23.416], [7.675, 5.968, 22.936], [0.727, 9.336, 20.559], [4.148, 3.652, 20.563], [4.716, 9.208, 19.444], [5.932, 4.561, 23.418], [2.442, 3.124, 24.942], [6.067, 7.18, 20.608], [2.439, 8.374, 24.944], [9.435, 2.262, 21.555], [2.926, 2.021, 20.903], [1.855, 7.502, 20.671], [7.694, 8.692, 23.133], [5.557, 2.071, 20.572], [5.934, 5.93, 24.896], [8.028, 0.588, 19.643], [4.177, 0.712, 22.93], [10.626, 8.982, 18.727], [5.94, 9.803, 23.414], [5.932, 3.122, 24.942], [10.67, 5.797, 18.556], [4.19, 8.688, 23.125], [3.84, 5.605, 19.884], [4.184, 1.972, 24.512], [8.986, 0.432, 13.839], [4.186, 3.436, 23.117], [5.922, 4.493, 21.329], [7.688, 7.221, 24.52], [0.692, 8.692, 23.123], [0.694, 5.969, 22.931], [7.682, 3.442, 23.123], [0.854, 2.263, 21.058], [0.692, 7.225, 24.514], [2.441, 9.81, 23.416], [4.193, 5.965, 22.934], [3.849, 5.501, 17.785], [6.592, 4.605, 15.038], [2.124, 8.59, 16.116], [7.685, 1.975, 24.514], [9.444, 8.372, 24.945], [3.706, 3.387, 15.816], [9.267, 2.143, 17.707], [3.358, 0.806, 16.042], [3.967, 3.539, 18.498], [5.686, 0.152, 16.884], [8.613, 7.148, 20.08], [0.555, 6.621, 15.221], [8.422, 2.544, 14.719], [9.857, 9.262, 13.392], [4.974, 8.259, 16.259], [2.84, 8.927, 11.846], [3.426, 7.434, 18.404], [0.571, 0.717, 19.839], [7.451, 8.91, 20.139], [3.689, 9.455, 17.339], [9.654, 10.683, 17.911], [3.82, 0.864, 18.605], [5.085, 8.532, 13.196], [1.671, 1.948, 15.329], [6.896, 9.116, 15.896], [4.387, 3.06, 14.176], [4.211, 6.596, 11.786], [0.722, 5.698, 20.466], [0.462, 3.567, 19.62], [3.048, 2.152, 13.633], [8.902, 2.733, 10.11], [0.884, 0.704, 16.768], [7.75, 9.033, 18.01], [7.95, 3.963, 14.126], [4.742, 4.295, 12.95]]}, "run_times": ["melt and quench of 2 cells with the learned potential PET-MAD, 64 runs (172 atoms): 1,989 to 6,439 s each on 4 vCPUs (AMD EPYC, Intel Xeon).", "r²SCAN relaxation, 128 runs (172 atoms): 423 to 2,079 s each on 16 vCPUs (AMD EPYC, Intel Xeon).", "HSE06 single point, 4 runs (172 atoms): 623 to 1,666 s each on 16 vCPUs (AMD EPYC, Intel Xeon)."]}